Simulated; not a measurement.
{"formula": "ErFe6Ge6", "space_group": "P6/mmm", "property": "relaxed structure and formation energy", "method": {"name": "r²SCAN", "program": "our DFT code", "known_error": "On magnetic metals in our tests, it missed measured formation enthalpies by 0.08 eV per atom and volumes by 2% on average. Its competing phases and elements may have used one too. Put on one zero, their energies agreed within 0.13 meV per atom in nine of ten, but about one magnetic run in fifty ended in another state."}, "notes": ["A learned potential took the relaxation's first steps, and DFT finished it. No distortion of lower symmetry was looked for, except any that an order of spins or orbitals brings, so the crystal may be unstable against one.", "The hull is built from a list of measured and predicted phases of these elements, in the same method. Most of those were relaxed by a learned potential and then loosely by DFT, which in a few left the potential's cell as it was.", "The states at the Fermi level are averaged over about 0.1 eV.", "A label such as Ge1 counts that element's sites, in the structure's order.", "The formation energy is relative to hcp Er (taken without spin, though weak 5d moments would lower it by about 20 meV per atom), ferromagnetic bcc Fe and diamond Ge.", "Er is calculated as trivalent, with its 4f electrons held in the core, so their moment and levels are left out. Its PAW file is pslibrary's, regenerated with an added f projector that was set by agreement with VASP.", "Holding 4f in the core leaves false steps in formation energy from one lanthanide to the next. The energy above the hull mostly cancels these steps. r²SCAN puts the magnetic metals Cr, Fe and Co too low in energy beside many of their compounds, so one that has been made can seem unstable, most of all where that element is among its competing phases. In our tests, the formation energies of CoSb, Co₂P, Zr₂Co, HfCo₂, FeGe, FeSi and Cr₃Si lay about 0.1 to 0.2 eV per atom above measured ones, but those of Pt's alloys with Cr or Fe (CrPt₃, FePt, FePt₃ and Fe₃Pt) lay about as far below. A frozen 4f shell overstates the lanthanides' contraction. In our r²SCAN tests against measured cells, insulators' volumes were typically 2% too large with Pr or Nd and 1 to 2% too small with Dy to Tm, against 0.5% too large with Y, La or Lu.", "r²SCAN can give a metal moments that are too large, or that the real one lacks, and can choose the wrong order."], "structure": {"cell": {"a": 5.111, "c": 8.145}, "sites": [["Er", "1a", 0, 0, 0], ["Fe", "6i", 0.5, 0, 0.25], ["Ge", "2c", "1/3", "2/3", 0], ["Ge", "2d", "1/3", "2/3", 0.5], ["Ge", "2e", 0, 0, 0.3454]], "relaxed_in": "r²SCAN", "before_relaxation": {"source": "a calculated one from the Materials Project", "space_group": "P6/mmm", "cell": {"a": 5.114, "c": 8.12}, "sites": [["Er", "1a", 0, 0, 0], ["Fe", "6i", 0.5, 0, 0.2502], ["Ge", "2c", "1/3", "2/3", 0], ["Ge", "2d", "1/3", "2/3", 0.5], ["Ge", "2e", 0, 0, 0.3462]]}}, "values": {"formation_energy_eV_per_atom": -0.217, "energy_above_hull_meV_per_atom": 0, "band_gap_eV": 0.0, "states_at_fermi_level_per_eV_per_atom": 0.4, "unenhanced_sommerfeld_coefficient_mJ_per_K2_per_mol_of_atoms": 0.93, "density_g_per_cm3": 8.45, "volume_Å3_per_atom": 14.17, "magnetic_order_without_4f_moments": "antiferromagnetic", "kind_of_order_is_decided_in_this_method": true, "net_moment_without_4f_moments_μB_per_formula_unit": 0.0, "dimensions_of_bonding": 3, "is_polar": false, "nearest_neighbours_Å": {"Fe–Ge": 2.51, "Ge–Ge": 2.52, "Er–Ge": 2.81}, "neighbours": {"Er": "8 Ge (2 at 2.81 and 6 at 2.95 Å) and 12 Fe at 3.27 Å", "Fe": "6 Ge (4 at 2.51 and 2 at 2.67 Å), 4 Fe at 2.56 Å and 2 Er at 3.27 Å", "Ge1": "6 Fe at 2.51 Å, 3 Ge at 2.95 Å and 3 Er at 2.95 Å", "Ge2": "6 Fe at 2.51 Å and 3 Ge at 2.95 Å", "Ge3": "1 Ge at 2.52 Å, 6 Fe at 2.67 Å and 1 Er at 2.81 Å"}, "lowest_mixture_of_other_formulas": [{"formula": "Fe3Ge", "space_group": "Pm-3m", "share_of_atoms": 0.41, "formation_energy_eV_per_atom": -0.075, "structure_is_from": "the Materials Project"}, {"formula": "ErFe2Ge2", "space_group": "I4/mmm", "share_of_atoms": 0.385, "formation_energy_eV_per_atom": -0.469, "structure_is_from": "the Materials Project"}, {"formula": "Ge", "share_of_atoms": 0.205}], "energy_above_that_mixture_meV_per_atom": -6}, "notes_on_the_results": {"notes": ["Another structure of this formula, one from the Materials Project in space group Immm, lies 7 meV per atom above the crystal.", "The relaxed crystal is itself among the listed phases, one from the Materials Project, and the Materials Project or the COD lists a sample in its space group."]}, "run_times": {"relaxation_and_ground_state": ["The learned potential PET-OMat, first guess at the structure, which DFT may not use (13 atoms): 6 s on 4 vCPUs (AMD EPYC).", "Our DFT code, r²SCAN single point, 5 runs (13 atoms): from 12 s (320 k-points, light settings) to 32 s (320 k-points, spin-polarised, light settings) on 4 vCPUs (AMD EPYC), summing to 1.8 min.", "Our DFT code, r²SCAN single point, 14 runs (spin-polarised): from 11 s (13 atoms, 8×8×8 k-mesh, light settings) to 66 s (26 atoms, 256 k-points, light settings) on 16 vCPUs (AMD EPYC), summing to 5.8 min.", "Our DFT code, r²SCAN relaxation, 3 runs (13 atoms, 320 k-points, spin-polarised): from 16 s (6 steps) to 2.0 min (8 steps) on 16 vCPUs (AMD EPYC), summing to 2.7 min.", "Our DFT code, r²SCAN single point with band energies (13 atoms, 600 k-points, bands at 125 k-points, spin-polarised): 37 s on 16 vCPUs (AMD EPYC).", "Together these used 2.6 vCPU-hours."]}}